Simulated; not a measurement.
{"formula": "CaAuSb", "space_group": "P6_3/mmc", "property": "relaxed structure and formation energy", "method": {"name": "r²SCAN", "program": "dft", "known_error": "On compounds other than oxides and halides in our tests, it missed measured formation enthalpies by 0.06 eV per atom and volumes by 1.6% on average."}, "notes": ["A learned potential took the relaxation's first steps, and DFT finished it. No distortion of lower symmetry was looked for, except any that an order of spins or orbitals brings, so the crystal may be unstable against one.", "The values with spin–orbit coupling rest on a further run, with no atom moved. All the others leave it out.", "The hull is built from a list of measured and predicted phases of these elements, in the same method. Most of those were relaxed by a learned potential and then loosely by DFT, which in a few left the potential's cell as it was.", "In our tests the cohesive energies of 22 transition metals missed by 0.4 eV per atom on average, and a compound carries its elements' errors in proportion.", "The states at the Fermi level are averaged over about 0.1 eV.", "The formation energy is relative to fcc Ca, fcc Au and rhombohedral Sb.", "A real form can lie above another if it is made at high pressure or temperature. DFT can also misrank two forms, as r²SCAN puts rutile above anatase, and hcp Co above bcc."], "caution": "Some of these results are doubtful; see the notes after them.", "values": {"formation_energy_eV_per_atom": -0.917, "energy_above_hull_meV_per_atom": 6, "cohesive_energy_eV_per_atom": 3.6, "band_gap_eV": 0.0, "states_at_fermi_level_per_eV_per_atom": 0.04, "unenhanced_sommerfeld_coefficient_mJ_per_K2_per_mol_of_atoms": 0.08, "density_g_per_cm3": 7.75, "volume_Å3_per_atom": 25.63, "magnetic_order": "none", "formation_energy_with_spin_orbit_eV_per_atom": -0.923, "band_gap_with_spin_orbit_eV": 0.0, "states_at_fermi_level_with_spin_orbit_per_eV_per_atom": 0.03, "dimensions_of_bonding": 3, "is_polar": false, "nearest_neighbours_Å": {"Au–Sb": 2.69, "Ca–Au": 3.38}, "neighbours": {"Ca": "6 Au at 3.38 Å and 6 Sb at 3.38 Å", "Au": "3 Sb at 2.69 Å and 6 Ca at 3.38 Å", "Sb": "3 Au at 2.69 Å and 6 Ca at 3.38 Å"}, "lowest_mixture_of_other_formulas": [{"formula": "Ca3Au4Sb2", "space_group": "C2/m", "share_of_atoms": 0.75, "formation_energy_eV_per_atom": -0.848, "structure_is_from": "Alexandria"}, {"formula": "CaSb", "space_group": "P-62m", "share_of_atoms": 0.167, "formation_energy_eV_per_atom": -1.098, "structure_is_by_analogy": true}, {"formula": "Sb", "share_of_atoms": 0.083}], "energy_above_that_mixture_meV_per_atom": -99}, "measured": ["Measured at an unlisted temperature: a = 4.606 Å and c = 7.789 Å (Iandelli, Revue de Chimie Minerale 24, 28, 1987; COD 1510062). The relaxed volume is 7.5% larger.", "Measured: volume 23.85 Å³/atom (diffraction)."], "structure": {"cell": {"a": 4.651, "c": 8.211}, "sites": [["Ca", "2a", 0, 0, 0], ["Au", "2c", "1/3", "2/3", 0.25], ["Sb", "2d", "1/3", "2/3", 0.75]], "relaxed_in": "r²SCAN", "before_relaxation": {"source": "a measured one from the Crystallography Open Database", "space_group": "P6_3/mmc", "cell": {"a": 4.606, "c": 7.789}, "sites": [["Ca", "2a", 0, 0, 0], ["Au", "2c", "1/3", "2/3", 0.25], ["Sb", "2d", "1/3", "2/3", 0.75]]}}, "notes_on_the_results": {"notes": ["Its volume ends 7% larger than in the measured structure from which it began, which is beyond the usual error.", "The crystal lies 6 meV per atom above another structure of this formula, one from OQMD in space group P6_3mc. That structure has a formation energy of −0.924 eV per atom and 25.2 Å³ per atom, and is listed with 6 atoms in its primitive cell. On its own mesh of k-points, that structure's gap is zero in r²SCAN.", "The relaxed crystal is itself among the listed phases, one from the Materials Project, and the Materials Project or the COD lists a sample in its space group.", "No lower state came from starting with parallel spins.", "It has no gap, as the valence and conduction bands overlap, by at least 0.38 eV.", "With spin–orbit coupling it has no gap, as the valence and conduction bands overlap by at least 0.25 eV. Without it there is none, as they overlap by at least 0.38 eV. The two overlaps come from different k-points, so a change in them needn't all be the coupling's."]}, "run_times": {"relaxation_and_ground_state": ["r²SCAN single point, 5 runs (6 atoms): from 6 s (726 k-points) to 16 s (75 k-points, spin-polarised) on 4 vCPUs, summing to 51 s.", "r²SCAN relaxation (6 atoms, 320 k-points, 5 steps): 44 s on 4 vCPUs (Intel Xeon).", "r²SCAN single point with band energies, 3 runs (6 atoms, 405 k-points): from 8 s (bands at 128 k-points) to 17 s (bands at 41 k-points) on 4 vCPUs, summing to 40 s.", "r²SCAN single point with band energies (6 atoms, 405 k-points, bands at 384 k-points): 10 s on 16 vCPUs (Intel Xeon).", "r²SCAN single point with density of states (6 atoms, 196 k-points, 1,568-point k-mesh for the density of states): 6 s on 4 vCPUs (AMD EPYC).", "r²SCAN+SOC single point with density of states (6 atoms, 196 k-points, 1,568-point k-mesh for the density of states): 65 s on 16 vCPUs (AMD EPYC).", "r²SCAN+SOC single point with band energies (6 atoms, 196 k-points, bands at 11 k-points): 80 s on 4 vCPUs (Intel Xeon).", "Together these used 35 vCPU-minutes."]}}